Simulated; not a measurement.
{"formula": "Sc8Ni2Rh", "space_group": "C2/m", "property": "relaxed structure and formation energy", "method": {"name": "r²SCAN", "program": "dft", "known_error": "On alloys and other crystals with few anions or none in our tests, it missed measured formation enthalpies by 0.05 eV per atom and volumes by 1.5% on average. Its competing phases and elements may have used any of our builds. Put on one zero, their energies agreed within 0.13 meV per atom in nine of ten, but about one magnetic run in fifty ended in another state."}, "notes": ["A learned potential took the relaxation's first steps, and DFT finished it. No distortion of lower symmetry was looked for, except any that an order of spins or orbitals brings, so the crystal may be unstable against one.", "The hull is built from a list of measured and predicted phases of these elements, in the same method. Most of those were relaxed by a learned potential and then loosely by DFT, which in a few left the potential's cell as it was.", "In our tests the cohesive energies of 22 transition metals missed by 0.4 eV per atom on average, and a compound carries its elements' errors in proportion.", "The states at the Fermi level are averaged over about 0.1 eV.", "A label such as Sc1 counts that element's sites, in the structure's order.", "The formation energy is relative to hcp Sc (ferromagnetic in r²SCAN, unlike the real metal; the moments lower that metal by about 40 meV per Sc atom), ferromagnetic fcc Ni and fcc Rh.", "Our list of phases has no other structure of this formula, so none was compared."], "values": {"formation_energy_eV_per_atom": -0.394, "energy_above_hull_meV_per_atom": 0, "cohesive_energy_eV_per_atom": 4.66, "band_gap_eV": 0.0, "states_at_fermi_level_per_eV_per_atom": 0.82, "unenhanced_sommerfeld_coefficient_mJ_per_K2_per_mol_of_atoms": 1.94, "density_g_per_cm3": 4.44, "volume_Å3_per_atom": 19.7, "magnetic_order": "none", "dimensions_of_bonding": 3, "is_polar": false, "nearest_neighbours_Å": {"Sc–Ni": 2.49, "Sc–Rh": 2.74}, "neighbours": {"Sc1": "1 Rh at 2.74 Å, 2 Ni at 2.86 Å and 10 Sc at 3.08 to 3.54 Å", "Sc2": "3 Ni (1 at 2.53 and 2 at 2.95 Å), 1 Rh at 2.76 Å and 9 Sc at 3.08 to 3.54 Å", "Sc3": "3 Ni (1 at 2.49 and 2 at 3.04 Å) and 10 Sc at 3.08 to 3.44 Å", "Sc4": "1 Ni at 2.58 Å, 2 Rh at 2.81 Å and 10 Sc at 3.12 to 3.51 Å", "Ni": "9 Sc at 2.49 to 3.04 Å", "Rh": "8 Sc (2 at 2.74, 2 at 2.76 and 4 at 2.81 Å) [cube]"}, "lowest_mixture_of_other_formulas": [{"formula": "Sc3Ni", "space_group": "Pnma", "share_of_atoms": 0.455, "formation_energy_eV_per_atom": -0.257, "structure_is_by_analogy": true}, {"formula": "Sc11Rh4", "space_group": "Fm-3m", "share_of_atoms": 0.341, "formation_energy_eV_per_atom": -0.601, "structure_is_by_analogy": true}, {"formula": "Sc2Ni", "space_group": "Pnma", "share_of_atoms": 0.204, "formation_energy_eV_per_atom": -0.337, "structure_is_by_analogy": true}], "energy_above_that_mixture_meV_per_atom": -3}, "structure": {"cell": {"a": 15.719, "b": 4.679, "c": 6.238, "beta": 109.16}, "sites": [["Sc", "4i", 0.0979, 0, 0.453], ["Sc", "4i", 0.1721, 0, 0.9747], ["Sc", "4i", 0.3046, 0, 0.6908], ["Sc", "4i", 0.4667, 0, 0.2097], ["Ni", "4i", 0.3186, 0, 0.3041], ["Rh", "2a", 0, 0, 0]], "relaxed_in": "r²SCAN", "before_relaxation": {"source": "a calculated one from the Alexandria database", "space_group": "C2/m", "cell": {"a": 15.774, "b": 4.684, "c": 6.265, "beta": 108.78}, "sites": [["Sc", "4i", 0.0969, 0, 0.4544], ["Sc", "4i", 0.1717, 0, 0.9742], ["Sc", "4i", 0.304, 0, 0.6904], ["Sc", "4i", 0.4671, 0, 0.2112], ["Ni", "4i", 0.3178, 0, 0.3014], ["Rh", "2a", 0, 0, 0]]}}, "notes_on_the_results": {"notes": ["The relaxed crystal is itself among the listed phases, one from Alexandria.", "No lower state came from starting with parallel or opposed spins."]}, "run_times": {"relaxation_and_ground_state": ["The learned potential PET-OMat, first guess at the structure, which DFT may not use (11 atoms): 7 s on 4 vCPUs (Intel Xeon).", "r²SCAN single point, 3 runs (11 atoms): from 13 s (160 k-points, light settings) to 22 s (48 k-points, spin-polarised) on 4 vCPUs (AMD EPYC), summing to 51 s.", "r²SCAN single point, 18 runs: from 10 s (11 atoms, 160 k-points, spin-polarised, light settings) to 29 s (22 atoms, 100 k-points, spin-polarised, light settings) on 16 vCPUs, summing to 4.5 min.", "r²SCAN relaxation (11 atoms, 200 k-points, 5 steps): 15 s on 16 vCPUs (AMD EPYC).", "r²SCAN single point with band energies (11 atoms, 243 k-points, bands at 338 k-points): 16 s on 16 vCPUs (AMD EPYC).", "Together these used 83 vCPU-minutes."]}}